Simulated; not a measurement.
{"step": "Al(C2H5)3I* + ZrI3* → Al(C2H5)2I* + Zr(C2H5)I3*", "face": "D0₂₃-ZrAl₃(110)", "about": "Part of a network of reactions for the thermal atomic layer deposition of ZrAl3 on itself. The slab was cut from the crystal at rev-vdW-DF2's lattice (a = 4.007, c = 17.296 Å), and is 8.6 Å thick, with its lowest 57% of atoms held and Al outermost. In rev-vdW-DF2 it had the lowest surface energy of 26 endings of 5 low-index faces that aren't polar, each in its smallest cell, at chemical potentials midway between those of the film's equilibria with its two neighbouring solids. In rev-vdW-DF2's tests of this slab with Cl, CO and an adatom, a finer k-mesh than the energies' moved an energy of adsorption by up to 0.03 eV (1.9%), a wider cell (where the site was the same) by 0.01 eV (0.7%), and more held layers by 0.05 eV (3.6%), where the percentages are of those energies' mean size. The film is taken to be this form of the crystal, though it may grow in another, or be amorphous.", "method": "Plane-wave PAW DFT in our DFT code. rev-vdW-DF2 made the structures and vibrations, from starts that learned potentials proposed, and r²SCAN+rVV10, optB88-vdW and RPBE are single points on those structures. optB88-vdW is close kin to rev-vdW-DF2, so their agreement shows little, and RPBE has no dispersion, so it binds large fragments too weakly. A star marks what is adsorbed. Each fragment is alone in its cell on a clean face, where a film that grows is crowded and rough. Energies are electronic, with no zero-point energy unless they say so. The slab is Al110Zr30, with its lowest 80 atoms held, in a cell of 2.45 nm² by 30 Å, with a dipole correction. Its k-mesh is 2×2 shifted for structures and 2×2 shifted for energies, which are extrapolated from a Gaussian smearing of 0.2 eV. Each energy had a search for lower electronic states. rev-vdW-DF2's also tested for a magnet, and the other methods have spin only where it found one. Wavenumbers are with the slab held still, so by the reduced mass the stretch of a bond to one of its atoms is too low, by up to about half where that atom is much the lighter. Reactants and products are each at their lowest found, and apart, from runs that aren't among those timed here. Atoms count as bonded within 1.22 times the sum of their covalent radii plus 0.1 Å, and hollows of different stacking aren't told apart.", "search": "The learned potential PET-MAD began 18 scans and 40 guesses with the bonds half made, and refined the lowest, which it also tried at 24 other places. Another learned potential climbed from 32 copies of the lowest tops. DFT tried 4 of the lowest paths, and a lower one may exist. Moves between sites and conformers are taken to be faster than the step. One calculator jumped between all these structures, which is the likely cause of any warning on its trajectory's energy.", "known_errors": ["Against 15 barriers of small molecules on Ru, Rh, Ir and NiAl, derived from measurements (three are those of functionals that match molecular beams, one of them RPBE), the mean absolute error was 0.41 eV (46% of the mean size) in rev-vdW-DF2, 0.50 (55%) in r²SCAN+rVV10, 0.35 (39%) in optB88-vdW and 0.16 (18%) in RPBE. On average rev-vdW-DF2 put the 7 from the gas 0.56 eV (77%) too low, the 5 splittings on the surface 0.29 eV (31%) too low and the 3 recombinations 0.28 eV (22%) too high. In rev-vdW-DF2, 29 differences between them of over 0.2 eV (0.87 on average) were 58% off, and 86% had the right sign. So rev-vdW-DF2 missed our pass mark (0.2 eV and 25%, with differences under 50% off and 85% right in sign). RPBE met it. Trends between faces are barely tested. No measured case had a halogen, a precursor or a large ligand, or was on Mo or a silicide.", "In all 26 whole reactions that were checked against tabulated enthalpies (of metal halides, carbonyls and RuO₄), all four methods put the way from the gaseous precursor to the film too far uphill, by a mean 1.6 to 1.9 eV a molecule (47% to 57% of the mean size). Their spread doesn't show this error, and how it's shared among the steps is unknown.", "A random 162 steps were searched again on PET-MAD alone, about three times as hard and from another seed. In rev-vdW-DF2 its top was over 0.1 eV lower (about 14% of a typical barrier) in 24, and that much higher in 11. Only 10 of the lower ones were converged saddles that lead to the products, and those were at most 0.5 eV lower.", "As a test of the program alone, VASP made r²SCAN+rVV10 single points on the same structures for 1099 steps of smaller fragments without spin. Its barriers differed from our DFT code's by a mean 0.004 eV (0.6% of their mean size), and by at most 0.03."], "outcome": "The top is a saddle that was converged on DFT's forces, with a negative curvature along its mode. DFT relaxations from its two sides gave the structures before and after it. Those could stop at 0.05 eV/Å, so either may be a shelf and no true minimum.", "top_above_the_reactants_eV": {"rev-vdW-DF2": 0.53, "r²SCAN+rVV10": 0.52, "optB88-vdW": 0.52, "RPBE": 0.89, "range": "0.37 eV, 60% of their mean size (0.01 eV without RPBE)"}, "rates": {"about": "By transition-state theory, at kT/h over the highest in free energy of the top and the two sides, with no tunnelling, diffusion or count of equivalent paths. Where two fragments meet, a constant is per site, and is to be multiplied by both coverages. The adsorbate's atoms vibrate harmonically on a rigid slab, with imaginary modes and those under 50 cm⁻¹ raised to that, which understates the entropy of what is loosely bound.", "°C": [200, 300, 400], "forward": {"rev-vdW-DF2_zero_point_change_to_the_top_eV": 0.03, "rev-vdW-DF2_prefactor_over_the_top_at_300_°C_per_s": "2.5e+11", "log10_rate_constant_per_s": {"rev-vdW-DF2": [5.5, 6.5, 7.2], "r²SCAN+rVV10": [5.6, 6.6, 7.3], "optB88-vdW": [5.6, 6.6, 7.3], "RPBE": [1.6, 3.3, 4.5], "range": [4.0, 3.3, 2.8], "range_without_RPBE": [0.1, 0.1, 0.1]}}}, "in_rev-vdW-DF2": {"apart": {"Al(C2H5)3I*": "I to 2 Al", "ZrI3*": "Zr to 5 Al; I to 1 Al (×3)", "Zr(C2H5)I3*": "Zr to 4 Al and 1 Zr; C to 1 Al; I to 1 Al (×3)"}, "along_the_path": {"before": {"eV_against_the_top_on_the_structures_mesh": -0.02, "parting_Al1–C2_Å": 2.37, "forming_C2–Zr24_Å": 3.82, "bonded": "C to 1 Al; I to 1 Al (×3); Zr to 5 Al and 1 Zr"}, "top": {"eV_against_the_top_on_the_structures_mesh": 0.0, "parting_Al1–C2_Å": 2.52, "forming_C2–Zr24_Å": 3.43, "bonded": "C to 1 Al; I to 1 Al (×4); Zr to 5 Al"}, "after": {"eV_against_the_top_on_the_structures_mesh": -0.41, "parting_Al1–C2_Å": 4.29, "forming_C2–Zr24_Å": 2.54, "bonded": "C to 1 Al; I to 1 Al (×4); Zr to 5 Al"}}, "at_the_top": {"bonds_to_the_slab_Å": {"C2–Al(s)": [2.13], "I23–Al(s)": [2.95], "Zr24–Al(s)": [2.86, 2.89, 3.0, 3.06, 3.23], "I25–Al(s)": [3.21], "I26–Al(s)": [2.78], "I27–Al(s)": [3.19]}, "own_bonds_Å": {"Al1–C2": 2.52, "C2–C5": 1.52, "Al1–C9": 1.98, "C9–C12": 1.54, "Al1–C16": 1.97, "C16–C19": 1.54, "Al1–I23": 2.68, "Zr24–I25": 2.86, "Zr24–I26": 2.98, "Zr24–I27": 2.83}, "bader_charge_e": -1.2, "bader_charges_e": {"Al1": 2.16, "C2": -0.68, "C5": 0.0, "C9": -0.68, "C12": 0.02, "C16": -0.66, "C19": 0.03, "I23": -0.72, "Zr24": 1.31, "I25": -0.55, "I26": -0.63, "I27": -0.55}, "work_function_eV": {"clean": 4.21, "with_it": 4.31}, "largest_move_of_a_slab_atom_Å": 0.25, "wavenumbers_cm-1": "29i 19 23 25 31 33 37 45 50 52 57 59 70 79 85 95 96 102 105 118 130 134 141 168 169 184 188 195 205 231 237 271 293 389 526 579 624 651 700 847 892 897 910 934 938 972 978 986 1030 1155 1174 1175 1212 1218 1340 1357 1363 1365 1385 1397 1418 1433 1444 1446 1448 1460 2783 2897 2898 2898 2920 2929 2936 2951 2957 2960 2968 2974 2982 2991 2993", "structure_Å": "Al1 0.00 0.00 3.62; C2 -1.85 -1.06 2.28; H3 -1.44 -1.88 2.89; H4 -1.05 -0.39 1.88; C5 -3.06 -0.36 2.88; H6 -3.00 -0.25 3.98; H7 -3.18 0.65 2.45; H8 -3.98 -0.93 2.68; C9 1.81 -0.57 3.07; H10 1.79 -1.02 2.06; H11 2.08 -1.40 3.74; C12 2.89 0.52 3.14; H13 2.97 0.96 4.15; H14 3.89 0.12 2.88; H15 2.69 1.36 2.45; C16 -0.69 -0.17 5.46; H17 -1.08 -1.20 5.59; H18 -1.54 0.51 5.63; C19 0.43 0.11 6.48; H20 1.29 -0.56 6.34; H21 0.08 -0.02 7.51; H22 0.81 1.14 6.40; I23 -0.32 2.50 2.70; Zr24 -1.86 -4.39 1.46; I25 0.44 -4.02 3.11; I26 -1.73 -7.18 2.52; I27 -4.40 -4.06 2.67; Al(s) -2.13 -1.60 0.24; Al(s) 0.07 2.04 -0.19; Al(s) -2.07 -4.19 -1.39; Al(s) 0.31 -3.13 0.03; Al(s) -4.43 -5.35 -0.25; Al(s) -2.03 -6.87 -0.23"}}, "notes": ["Al(C2H5)2I* has no energy, as it relaxed to Al(C2H5)* + C2H5* + I*.", "Whatever has over nine atoms other than H is in a wider cell than the rest. Each energy is taken against its own cell's clean slab."], "run_times": ["a search for a fragment's poses with the learned potential PET-MAD (163 atoms): 1,297 s on 16 vCPUs (AMD EPYC).", "a search for a step's saddles with the learned potential PET-MAD (167 atoms): 3,908 s on 16 vCPUs (AMD EPYC).", "rev-vdW-DF2 search for a saddle and its ends in our DFT code, with the learned potential PET-MAD choosing the steps, 2 runs (167 atoms): 3,349 to 3,975 s each on 16 vCPUs (Intel Xeon).", "rev-vdW-DF2 relaxation of a slab in our DFT code (140 atoms): 65 s on 16 vCPUs (AMD EPYC).", "rev-vdW-DF2 single point on a slab in our DFT code, with a search for lower electronic states, 3 runs (140 to 167 atoms): 97 to 773 s each on 16 vCPUs (Intel Xeon).", "r²SCAN+rVV10 single point on a slab in our DFT code, with a search for lower electronic states, 2 runs (140 to 167 atoms): 175 to 532 s each on 16 vCPUs (AMD EPYC, Intel Xeon).", "optB88-vdW single point on a slab in our DFT code, with a search for lower electronic states, 2 runs (140 to 167 atoms): 56 to 297 s each on 16 vCPUs (AMD EPYC, Intel Xeon).", "RPBE single point on a slab in our DFT code, with a search for lower electronic states, 2 runs (140 to 167 atoms): 41 to 106 s each on 16 vCPUs (AMD EPYC, Intel Xeon).", "searches for saddles and their ends with a learned potential, and not DFT (167 atoms): 46 s on one shared H100.", "rev-vdW-DF2 force constants of an adsorbate by finite differences in our DFT code, 5 runs (167 atoms): 1,146 to 2,023 s each on 16 vCPUs (AMD EPYC, Intel Xeon)."]}